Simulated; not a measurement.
{"formula": "LiBO2", "space_group": "P2_1/c", "property": "relaxed structure and ground state", "method": {"name": "r²SCAN0", "program": "dft", "in_general": "The crystal is relaxed with density functional theory in a plane-wave PAW code, using r²SCAN0, a hybrid of r²SCAN with a quarter of exact exchange, with spin. DFT starts from a learned potential's guess (PET-MAD or PET-OMat) where that lies near the starting structure, and from the starting structure too where the guess goes far. A few collinear magnetic orders are tried wherever a moment survives, and the relaxation keeps the starting symmetry unless such an order lowers it. All this is at 0 K, for perfectly ordered crystals, without zero-point energy, spin–orbit coupling, a Hubbard U or long-range dispersion forces. Here r²SCAN relaxes each crystal first and searches its magnetic orders. r²SCAN0 then relaxes it again on a coarser k-mesh, and its energy is corrected to the usual mesh by the change that r²SCAN shows between the two. In HSE06, where we tested it, that leaves an error of about 2 meV per atom in an insulator, and up to 20 in a metal. Where both functionals give a crystal no moments and a gap of over 0.15 eV, and r²SCAN shows that the coarser mesh displaces its structure, that is corrected in the same way."}, "values": {"volume_Å3_per_atom": 9.05, "density_g_per_cm3": 2.28, "formation_energy_eV_per_atom": -2.592, "band_gap_eV": 8.64, "least_direct_gap_eV": 8.64, "magnetic_order": "none"}, "structure": {"cell": {"a": 5.791, "b": 4.329, "c": 6.381, "beta": 115.13}, "sites": [["Li", "4e", 0.0654, 0.2113, 0.1549], ["B", "4e", 0.3752, 0.6747, 0.2274], ["O", "4e", 0.1444, 0.7245, 0.6828], ["O", "4e", 0.4155, 0.1446, 0.742]], "relaxed_in": "r²SCAN0", "starting_structure": "a measured one from the Crystallography Open Database", "before_relaxation": {"space_group": "P2_1/c", "cell": {"a": 5.838, "b": 4.348, "c": 6.449, "beta": 115.12}, "sites": [["Li", "4e", 0.0678, 0.2131, 0.1563], ["B", "4e", 0.3767, 0.6735, 0.228], ["O", "4e", 0.1452, 0.7259, 0.6831], ["O", "4e", 0.4154, 0.145, 0.7408]]}}, "measured": ["Measured at an unlisted temperature: a = 5.838 Å, b = 4.348 Å, c = 6.449 Å and β = 115.12° (Zachariasen, Acta Crystallographica 17, 749, 1964; COD 2310701). The relaxed volume is 2.3% smaller. In the measured cell, the relaxed fractional coordinates put every atom within 0.02 Å of its measured place."], "notes_on_the_results": {"notes": ["Relaxed LiBO₂: space group P2_1/c, 16 atoms in the primitive cell, 9.05 Å³ per atom, 2.28 g/cm³", "Neighbours: Li has 5 O (4 at 1.92 to 1.97 and 1 at 2.48 Å). B has 3 O (1 at 1.32, 1 at 1.38 and 1 at 1.40 Å). O1 has 1 B at 1.32 Å and 4 Li (3 at 1.92 to 1.97 and 1 at 2.48 Å). O2 has 2 B at 1.38 and 1.40 Å (133° apart) and 1 Li at 1.96 Å. The shortest Li–Li distance is 2.56 Å and Li–B 2.60 Å.", "Formation energy: −2.592 eV per atom, from bcc Li (space group Im-3m), α-rhombohedral B (space group R-3m) and O₂ molecules.", "Magnetism: no moments.", "r²SCAN had relaxed the crystal to 9.21 Å³ per atom.", "Band gap (r²SCAN0): 8.64 eV, direct, at Γ. On this structure r²SCAN's gap is 6.36 eV, and direct."]}, "run_times": {"this_calculation": ["r²SCAN single point, 4 runs (16 atoms): from 4 s (24 k-points) to 11 s (294 k-points) on 4 vCPUs, summing to 30 s.", "r²SCAN relaxation (16 atoms, 72 k-points, 6 steps): 7 s on 4 vCPUs (AMD EPYC 9R45).", "r²SCAN0 relaxation (16 atoms, 24 k-points, 9 steps): 39 s on 16 vCPUs (Intel Xeon).", "r²SCAN single point with band energies, 2 runs (16 atoms, 72 k-points): 8 s (bands at 128 k-points) and 12 s (bands at 5 k-points) on 4 vCPUs.", "r²SCAN0 single point with band energies (16 atoms, 48 k-points, bands at 1 k-point): 9 s on 16 vCPUs (AMD EPYC).", "Together these used 17 vCPU-minutes."]}}